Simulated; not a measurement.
{"formula": "MgZrPt2Sb2", "space_group": "I-42d", "property": "band gap under pressure", "method": {"name": "r²SCAN, from cells of slightly less and more volume with the shape and atoms relaxed, at 0 K", "program": "dft", "known_error": "In our tests of r²SCAN on nine mostly stiff crystals without moments, the gap's dE/d ln V was on average 1.0 eV from the measured one and its dE/dP 7 meV per GPa, though a soft crystal's error per GPa can be many times that."}, "notes": ["The remaining notes are on the crystal's structure and ground state.", "The ground state's two gaps alone don't show whether spin–orbit coupling has inverted the bands.", "With spin–orbit coupling a gap in r²SCAN is usually too narrow, unless the bands are inverted, so it needn't be nearer the real one than the gap without."], "caution": "Some of these results are doubtful; see the notes after them.", "structure": {"cell": {"a": 6.346, "c": 12.727}, "sites": [["Mg", "4a", 0, 0, 0], ["Zr", "4b", 0, 0, 0.5], ["Pt", "8d", 0.2608, 0.25, 0.125], ["Sb", "8c", 0, 0, 0.245]], "relaxed_in": "r²SCAN", "starting_structure": "a calculated one from the Open Quantum Materials Database"}, "values": {"gap_slope_with_pressure_meV_per_GPa": 55.4, "gap_slope_with_log_volume_eV": -6.76, "least_direct_gap_slope_with_log_volume_eV": -6.76, "hydrostatic_bulk_modulus_GPa": 122}, "ground_state": {"method": "r²SCAN", "program": "dft", "energy_above_hull_meV_per_atom": 0, "band_gap_eV": 0.35, "band_gap_with_spin_orbit_eV": 0.22, "magnetic_order": "none"}, "notes_on_the_results": {"notes": ["With 1% less and more volume (steps of 0.01 in ln V), and the shape and atoms relaxed, the pressure changes by +1.25 and −1.19 GPa, which is a bulk modulus of 122 GPa. Each 1% of volume changes a by 0.33% and c by 0.34%.", "The r²SCAN gap changes by +68 meV when squeezed and by −67 meV when stretched, so dE/d ln V is −6.76 eV and dE/dP is 55.4 meV per GPa.", "The gap stays direct, so the least direct gap has nearly the same slope.", "Spin–orbit coupling may invert the bands, and these values, which leave it out, could then be far off.", "The remaining notes are on the crystal's structure and ground state.", "Without spin–orbit coupling, a narrow gap in r²SCAN of a compound of Sb, Te, Hg or Tl can be too wide as well as too narrow."]}, "run_times": {"this_property": ["r²SCAN relaxation in a fixed cell, 5 runs (12 atoms, 147 k-points): from 10 s (1 step) to 20 s (4 steps) on 16 vCPUs (AMD EPYC), summing to 68 s.", "r²SCAN single point with band energies, 3 runs (12 atoms, 5×5×5 k-mesh, bands at 31 k-points): 27 to 28 s each on 4 vCPUs (AMD EPYC), summing to 82 s.", "Together these used 24 vCPU-minutes."]}}